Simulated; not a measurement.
{"formula": "Ag2CoF5", "space_group": "Pbam", "property": "a calculation that gave no result", "of": {"calculation": "magnetocrystalline anisotropy", "settings": {"functional": "r2SCAN", "self-consistent": false}}, "method": {"name": "magnetocrystalline anisotropy, for the crystal as relaxed in r²SCAN+U+rVV10 (U = 2.3 eV on Co)", "program": "dft"}, "notes": ["The remaining notes are on the crystal's structure and ground state.", "r²SCAN+U+rVV10 can choose the wrong magnetic order, or give one to a crystal that really has none."], "caution": "The crystal's structure or ground state is in some doubt; see the notes after the results.", "structure": {"cell": {"a": 6.363, "b": 9.529, "c": 3.18}, "sites": [["Ag", "4g", 0.0279, 0.3287, 0], ["Co", "2b", 0, 0, 0.5], ["F", "2d", 0, 0.5, 0.5], ["F", "4g", 0.1586, 0.0787, 0], ["F", "4h", 0.151, 0.8177, 0.5]], "relaxed_in": "r²SCAN+U+rVV10 (U = 2.3 eV on Co)", "starting_structure": "a calculated one from the Alexandria database"}, "ground_state": {"method": "r²SCAN+U+rVV10", "program": "dft", "energy_above_hull_meV_per_atom": 21, "magnetic_order": "ferromagnetic"}, "notes_on_the_results": {"notes": ["The anisotropy is not settled, since the spins' response to spin–orbit coupling comes out unstable. An unstable response may be the method's fault, or the calculated collinear order may be no minimum.", "The remaining notes are on the crystal's structure and ground state.", "The crystal comes out as a metal with its U, which suits insulators: a U favours moments, and an order of charges or orbitals that would open a gap can be missed."]}, "run_times": {"this_calculation": ["r²SCAN single point with force-theorem magnetic anisotropy, stopped by an error, 3 runs (16 atoms, 200 k-points, spin-polarised): 62 s to 3.5 min each on 16 vCPUs (AMD EPYC), summing to 5.8 min."]}}